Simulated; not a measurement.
{"formula": "Mg2MnTaO6", "space_group": "P2_1/m", "property": "magnetic ordering temperature, exchange couplings and magnons", "method": {"name": "r²SCAN+U (U = 1.7 eV on Mn) fit to collinear orders' energies, with a classical Monte Carlo", "program": "The DFT code and UppASD 6.0.2", "known_error": "On oxides and fluorides with a U it was mostly too low, and came within a quarter of the measured ordering temperature for 7 of 9 in our first test but only 1 of 11 in a second, where it gave 0.1 to 2 times the measured one, and it was far too high for a ferromagnetic iodide."}, "notes": ["The couplings are from the energies of collinear orders, with the relaxed crystal held. 17 runs were made, in cells of up to 40 atoms. The k-meshes have 48 to 96 points.", "The magnons are from linear spin-wave theory without anisotropy.", "The Curie–Weiss temperature is much rougher than an ordering temperature, and can have the wrong sign where couplings compete.", "A coupling's neighbours are the number of such pairs that an atom of its first site has, on average.", "With the same couplings, quantum spins S would have mean-field and Curie–Weiss temperatures (S + 1)/S times as large as these classical ones.", "With a U the couplings and magnons may still be too strong. Classical spins order too low, which can hide that in the temperature.", "The values leave out spin–orbit coupling.", "The remaining notes are on the crystal's structure and ground state.", "In our tests on oxides, the gap in r²SCAN with a U missed measured ones by 0.5 eV on average, and was about as often too wide as too narrow.", "r²SCAN+U can choose the wrong magnetic order, or give one to a crystal that really has none."], "values": {"neel_temperature_K": 39, "mean_field_temperature_K": 81, "curie_weiss_temperature_K": 56, "model_keeps_the_order": true, "magnon_bandwidth_meV": 19, "fastest_magnon_speed_km_per_s": 2.2, "slowest_magnon_speed_km_per_s": 0.54, "mean_spins_with_what_they_induce_μB": {"Mn": 4.0}, "chief_couplings": [{"pair": "Mn–Mn", "distance_Å": 3.72, "neighbours": 2, "spins": "parallel", "J_meV": 8.9}, {"pair": "Mn–Mn", "distance_Å": 5.44, "neighbours": 2, "spins": "opposed", "J_meV": -0.6}, {"pair": "Mn–Mn", "distance_Å": 7.19, "neighbours": 2, "spins": "opposed", "J_meV": -1.0}]}, "structure": {"cell": {"a": 5.17, "b": 7.435, "c": 5.439, "beta": 94.69}, "sites": [["Mg", "2e", 0.0004, 0.25, 0.5641], ["Mg", "2e", 0.5192, 0.25, 0.0519], ["Mn", "2a", 0, 0, 0], ["Ta", "2d", 0.5, 0, 0.5], ["O", "2e", 0.1286, 0.25, 0.9337], ["O", "2e", 0.362, 0.25, 0.4446], ["O", "4f", 0.1967, 0.5707, 0.666], ["O", "4f", 0.3229, 0.564, 0.176]], "relaxed_in": "r²SCAN+U (U = 1.7 eV on Mn)", "starting_structure": "a calculated one from the Alexandria database"}, "ground_state": {"method": "r²SCAN+U", "program": "dft", "energy_above_hull_meV_per_atom": 103, "magnetic_order": "antiferromagnetic"}, "notes_on_the_results": {"notes": ["They are fitted to E = −Σ J e·e over pairs of unit vectors, so a positive J favours parallel spins. There are 7 couplings, out to 7.4 Å, which take in those of longer bonds. Of the couplings, 4 are too small to tell from none, and taken as none. The fit misses the energies by 0.18 meV per spin, where those energies span 21 meV per spin.", "All of one atom's couplings add up to: Mn +21.0 meV. In such a sum each counts as positive where it favours this order. In the model, parallel spins lie 3.3 meV per spin above this order, with the structure held.", "In the model this order is stable against every small turn, so no spiral, canting or other order lies lower."]}, "run_times": {"this_property": ["r²SCAN+U single point, 17 runs (spin-polarised): from 15 s (20 atoms, 96 k-points) to 90 s (40 atoms, 54 k-points) on 16 vCPUs (Intel Xeon), summing to 12 min.", "UppASD, classical Heisenberg Monte Carlo temperature scan with the model's ground state and spin waves (4 spins and 12 couplings per cell, supercells of some thousands of spins): 30 s on 16 vCPUs (AMD EPYC).", "Together these used 3.3 vCPU-hours."]}}